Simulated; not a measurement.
{"material": "amorphous Al₀.₉Ti₀.₁O₁.₅₅ on 4H-SiC", "family": "amorphous insulators on GaN and silicon carbide", "design": {"channel": "4H-SiC", "host": "Al", "guest": "Ti", "share": 0.1, "nitrogen": 0}, "what": "one periodic stack of amorphous Al₀.₉Ti₀.₁O₁.₅₅ and 4H-SiC(0001), with two interfaces", "formula": "Al40Ti4C120H24O80Si120", "method": "Quenched from the melt with the learned potential PET-MAD, and partly relaxed in r²SCAN with the channel's inner planes held. The barriers use this stack's line-up, HSE06 edges for the channel, and dielectric-dependent PBE0 edges for the vibrating glass. The channel is two mirrored halves, whose backs are capped with hydrogen and face each other across a gap.", "check_against_measurements": {"summary": "Barriers for holes were compared with 18 photoemission values from three groups, mostly of simple oxides on GaN. A change of insulator within one group's values was 0.63 eV off, against 1.03 eV for predicting no change, but among the metal oxides alone it was hardly better than predicting no change. Barriers for electrons failed the same check (1.6 eV off, no better than no change), and oxynitrides, the interface's own dipole and the other properties are unchecked.", "properties": {"barrier for holes": {"bar": "missed, with an error in a change of 0.63 eV, where 0.5 was allowed and predicting no change gives 1.03", "least_change_taken_as_resolved": "0.65 eV"}}, "failed": {"barrier for electrons": "an error in a change of 1.63 eV, against a bar of 0.50 and 1.60 for predicting no change"}}, "known_limit": "Against 12 measured cases on GaN and SiC, ten of this method's conduction edges were within about 0.8 eV, as often high as low. MgO's was about 3 eV too low, and that of an oxide of Al and Ti 1.5 eV too high. So a change in the barrier for electrons between insulators was no better than predicting none.", "caveats": ["By our own rule, a cell is partly crystallised if its cations' strongest Bragg peak is over half a perfect crystal's. Glassy ones have 0.15 to 0.4 of it, and some lie between.", "The hybrid's gaps of these glasses can miss those of real films by about 2 eV either way. Silica's is 9.9 eV against a measured 8.9 (Afanas'ev and Stesmans, 2000), and MgO's barriers on GaN are 2.3 eV for holes and 0.1 for electrons, against a measured 1.2 and 2.8 (Supardan and colleagues, 2019)."], "why_null": "On GaN, this method put the conduction edge about 3 eV too low for MgO, and 1.5 eV too high for an oxide of Al and Ti, so it gives no barrier for electrons for insulators like those.", "against_photoemission": "This very pair wasn't compared. In the check's Al₂O₃ on 4H-SiC, the insulator's conduction edge over the channel's valence edge is 0.82 eV below one group's measured value, and the barrier for holes is 0.71 eV above one group's measured value. This design may miss by another amount.", "quench_ps": 13.8, "partly_crystallised": false, "strongest_bragg_peak_of_the_cations": 0.439, "barriers_ev": {"electrons": null, "holes": 3.169}, "r2scan_gap_at_one_k_point_ev": 1.6, "largest_force_left_ev_angstrom": 0.113, "structure_from_learned_potential": {"lattice_angstrom": [[9.228, 5.328, 0.0], [-9.228, 5.328, 0.0], [0.0, 0.0, 44.698]], "sites_fractional": [["Si", 0.0067, 0.5055, 0.6153], ["Si", 0.1635, 0.8384, 0.6151], ["Si", 0.0064, 0.0103, 0.614], ["Si", 0.1759, 0.3406, 0.6119], ["Si", 0.3345, 0.6735, 0.6128], ["Si", 0.3376, 0.1722, 0.6124], ["Si", 0.5042, 0.5105, 0.6118], ["Si", 0.6649, 0.8412, 0.6133], ["Si", 0.5014, 0.0078, 0.6119], ["Si", 0.669, 0.3394, 0.6132], ["Si", 0.8362, 0.6751, 0.6149], ["Si", 0.8352, 0.1735, 0.6147], ["C", 0.1677, 0.6733, 0.5999], ["C", 0.332, 0.003, 0.5995], ["C", 0.1724, 0.1731, 0.5985], ["C", 0.3377, 0.5087, 0.5978], ["C", 0.4994, 0.8393, 0.5985], ["C", 0.5022, 0.3402, 0.5989], ["C", 0.6711, 0.6756, 0.5996], ["C", 0.8357, 0.006, 0.6005], ["C", 0.6699, 0.1731, 0.5985], ["C", 0.8383, 0.5069, 0.601], ["C", 0.0003, 0.8394, 0.5998], ["C", 0.0042, 0.3376, 0.6003], ["Si", 0.1665, 0.6679, 0.5573], ["Si", 0.3325, 0.9999, 0.5569], ["Si", 0.1676, 0.1675, 0.5565], ["Si", 0.3339, 0.5014, 0.5562], ["Si", 0.4996, 0.8341, 0.5565], ["Si", 0.5, 0.3342, 0.5567], ["Si", 0.668, 0.6686, 0.557], ["Si", 0.8337, 0.001, 0.5575], ["Si", 0.6676, 0.1678, 0.5568], ["Si", 0.8347, 0.5014, 0.5577], ["Si", 0.9997, 0.834, 0.5574], ["Si", 0.0002, 0.3339, 0.5574], ["C", 0.1667, 0.5, 0.5428], ["C", 0.3333, 0.8333, 0.5428], ["C", 0.1667, 1.0, 0.5428], ["C", 0.3333, 0.3333, 0.5428], ["C", 0.5, 0.6667, 0.5428], ["C", 0.5, 0.1667, 0.5428], ["C", 0.6667, 0.5, 0.5428], ["C", 0.8333, 0.8333, 0.5428], ["C", 0.6667, 1.0, 0.5428], ["C", 0.8333, 0.3333, 0.5428], ["C", 0.0, 0.6667, 0.5428], ["C", 0.0, 0.1667, 0.5428], ["Si", 0.1667, 0.5, 0.5004], ["Si", 0.3333, 0.8333, 0.5004], ["Si", 0.1667, 1.0, 0.5004], ["Si", 0.3333, 0.3333, 0.5004], ["Si", 0.5, 0.6667, 0.5004], ["Si", 0.5, 0.1667, 0.5004], ["Si", 0.6667, 0.5, 0.5004], ["Si", 0.8333, 0.8333, 0.5004], ["Si", 0.6667, 1.0, 0.5004], ["Si", 0.8333, 0.3333, 0.5004], ["Si", 0.0, 0.6667, 0.5004], ["Si", 0.0, 0.1667, 0.5004], ["C", 0.1667, 0.6667, 0.4863], ["C", 0.3333, 0.0, 0.4863], ["C", 0.1667, 0.1667, 0.4863], ["C", 0.3333, 0.5, 0.4863], ["C", 0.5, 0.8333, 0.4863], ["C", 0.5, 0.3333, 0.4863], ["C", 0.6667, 0.6667, 0.4863], ["C", 0.8333, 0.0, 0.4863], ["C", 0.6667, 0.1667, 0.4863], ["C", 0.8333, 0.5, 0.4863], ["C", 0.0, 0.8333, 0.4863], ["C", 0.0, 0.3333, 0.4863], ["Si", 0.1667, 0.6667, 0.4441], ["Si", 0.3333, 0.0, 0.4441], ["Si", 0.1667, 0.1667, 0.4441], ["Si", 0.3333, 0.5, 0.4441], ["Si", 0.5, 0.8333, 0.4441], ["Si", 0.5, 0.3333, 0.4441], ["Si", 0.6667, 0.6667, 0.4441], ["Si", 0.8333, 0.0, 0.4441], ["Si", 0.6667, 0.1667, 0.4441], ["Si", 0.8333, 0.5, 0.4441], ["Si", 0.0, 0.8333, 0.4441], ["Si", 0.0, 0.3333, 0.4441], ["C", 1.0, 0.5, 0.4301], ["C", 0.1667, 0.8333, 0.4301], ["C", 0.0, 0.0, 0.4301], ["C", 0.1667, 0.3333, 0.4301], ["C", 0.3333, 0.6667, 0.4301], ["C", 0.3333, 0.1667, 0.4301], ["C", 0.5, 0.5, 0.4301], ["C", 0.6667, 0.8333, 0.4301], ["C", 0.5, 1.0, 0.4301], ["C", 0.6667, 0.3333, 0.4301], ["C", 0.8333, 0.6667, 0.4301], ["C", 0.8333, 0.1667, 0.4301], ["Si", 1.0, 0.5, 0.3878], ["Si", 0.1667, 0.8333, 0.3878], ["Si", 0.0, 0.0, 0.3878], ["Si", 0.1667, 0.3333, 0.3878], ["Si", 0.3333, 0.6667, 0.3878], ["Si", 0.3333, 0.1667, 0.3878], ["Si", 0.5, 0.5, 0.3878], ["Si", 0.6667, 0.8333, 0.3878], ["Si", 0.5, 1.0, 0.3878], ["Si", 0.6667, 0.3333, 0.3878], ["Si", 0.8333, 0.6667, 0.3878], ["Si", 0.8333, 0.1667, 0.3878], ["C", 0.1667, 0.6667, 0.3737], ["C", 0.3333, 0.0, 0.3737], ["C", 0.1667, 0.1667, 0.3737], ["C", 0.3333, 0.5, 0.3737], ["C", 0.5, 0.8333, 0.3737], ["C", 0.5, 0.3333, 0.3737], ["C", 0.6667, 0.6667, 0.3737], ["C", 0.8333, 0.0, 0.3737], ["C", 0.6667, 0.1667, 0.3737], ["C", 0.8333, 0.5, 0.3737], ["C", 0.0, 0.8333, 0.3737], ["C", 0.0, 0.3333, 0.3737], ["H", 0.1667, 0.6667, 0.3497], ["H", 0.3333, 0.0, 0.3497], ["H", 0.1667, 0.1667, 0.3497], ["H", 0.3333, 0.5, 0.3497], ["H", 0.5, 0.8333, 0.3497], ["H", 0.5, 0.3333, 0.3497], ["H", 0.6667, 0.6667, 0.3497], ["H", 0.8333, 0.0, 0.3497], ["H", 0.6667, 0.1667, 0.3497], ["H", 0.8333, 0.5, 0.3497], ["H", 0.0, 0.8333, 0.3497], ["H", 0.0, 0.3333, 0.3497], ["Si", 0.0004, 0.4985, 0.9997], ["Si", 0.1654, 0.8325, 0.0009], ["Si", 0.0002, 0.9978, 0.0006], ["Si", 0.164, 0.33, 0.0018], ["Si", 0.3291, 0.6636, 0.9992], ["Si", 0.3287, 0.1667, 0.9979], ["Si", 0.5008, 0.5033, 0.9995], ["Si", 0.6628, 0.834, 0.9996], ["Si", 0.5056, 0.0067, 0.9973], ["Si", 0.6665, 0.3357, 0.9993], ["Si", 0.8303, 0.6696, 0.9997], ["Si", 0.8342, 0.1691, 0.0022], ["C", 0.1653, 0.6652, 0.0144], ["C", 0.3351, 0.0023, 0.0122], ["C", 0.1646, 0.1651, 0.0148], ["C", 0.3326, 0.499, 0.0136], ["C", 0.496, 0.8344, 0.0127], ["C", 0.498, 0.3343, 0.0125], ["C", 0.6646, 0.6675, 0.0144], ["C", 0.8326, 0.9998, 0.0136], ["C", 0.6674, 0.1694, 0.0147], ["C", 0.8343, 0.5028, 0.0129], ["C", 0.9985, 0.8322, 0.0147], ["C", 0.0005, 0.3345, 0.0151], ["Si", 0.1665, 0.6663, 0.0564], ["Si", 0.3343, 0.0009, 0.0554], ["Si", 0.1665, 0.1662, 0.0566], ["Si", 0.3337, 0.5001, 0.0562], ["Si", 0.4989, 0.8338, 0.0555], ["Si", 0.4994, 0.3333, 0.0555], ["Si", 0.6662, 0.6666, 0.0563], ["Si", 0.833, 0.9996, 0.0562], ["Si", 0.6662, 0.1668, 0.0564], ["Si", 0.8337, 0.5007, 0.0558], ["Si", 0.9996, 0.8329, 0.0565], ["Si", 0.0001, 0.3339, 0.057], ["C", 0.1667, 0.5, 0.0703], ["C", 0.3333, 0.8333, 0.0703], ["C", 0.1667, 1.0, 0.0703], ["C", 0.3333, 0.3333, 0.0703], ["C", 0.5, 0.6667, 0.0703], ["C", 0.5, 0.1667, 0.0703], ["C", 0.6667, 0.5, 0.0703], ["C", 0.8333, 0.8333, 0.0703], ["C", 0.6667, 1.0, 0.0703], ["C", 0.8333, 0.3333, 0.0703], ["C", 0.0, 0.6667, 0.0703], ["C", 0.0, 0.1667, 0.0703], ["Si", 0.1667, 0.5, 0.1127], ["Si", 0.3333, 0.8333, 0.1127], ["Si", 0.1667, 1.0, 0.1127], ["Si", 0.3333, 0.3333, 0.1127], ["Si", 0.5, 0.6667, 0.1127], ["Si", 0.5, 0.1667, 0.1127], ["Si", 0.6667, 0.5, 0.1127], ["Si", 0.8333, 0.8333, 0.1127], ["Si", 0.6667, 1.0, 0.1127], ["Si", 0.8333, 0.3333, 0.1127], ["Si", 0.0, 0.6667, 0.1127], ["Si", 0.0, 0.1667, 0.1127], ["C", 0.1667, 0.6667, 0.1268], ["C", 0.3333, 0.0, 0.1268], ["C", 0.1667, 0.1667, 0.1268], ["C", 0.3333, 0.5, 0.1268], ["C", 0.5, 0.8333, 0.1268], ["C", 0.5, 0.3333, 0.1268], ["C", 0.6667, 0.6667, 0.1268], ["C", 0.8333, 0.0, 0.1268], ["C", 0.6667, 0.1667, 0.1268], ["C", 0.8333, 0.5, 0.1268], ["C", 0.0, 0.8333, 0.1268], ["C", 0.0, 0.3333, 0.1268], ["Si", 0.1667, 0.6667, 0.169], ["Si", 0.3333, 0.0, 0.169], ["Si", 0.1667, 0.1667, 0.169], ["Si", 0.3333, 0.5, 0.169], ["Si", 0.5, 0.8333, 0.169], ["Si", 0.5, 0.3333, 0.169], ["Si", 0.6667, 0.6667, 0.169], ["Si", 0.8333, 0.0, 0.169], ["Si", 0.6667, 0.1667, 0.169], ["Si", 0.8333, 0.5, 0.169], ["Si", 0.0, 0.8333, 0.169], ["Si", 0.0, 0.3333, 0.169], ["C", 1.0, 0.5, 0.183], ["C", 0.1667, 0.8333, 0.183], ["C", 0.0, 0.0, 0.183], ["C", 0.1667, 0.3333, 0.183], ["C", 0.3333, 0.6667, 0.183], ["C", 0.3333, 0.1667, 0.183], ["C", 0.5, 0.5, 0.183], ["C", 0.6667, 0.8333, 0.183], ["C", 0.5, 1.0, 0.183], ["C", 0.6667, 0.3333, 0.183], ["C", 0.8333, 0.6667, 0.183], ["C", 0.8333, 0.1667, 0.183], ["Si", 1.0, 0.5, 0.2253], ["Si", 0.1667, 0.8333, 0.2253], ["Si", 0.0, 0.0, 0.2253], ["Si", 0.1667, 0.3333, 0.2253], ["Si", 0.3333, 0.6667, 0.2253], ["Si", 0.3333, 0.1667, 0.2253], ["Si", 0.5, 0.5, 0.2253], ["Si", 0.6667, 0.8333, 0.2253], ["Si", 0.5, 1.0, 0.2253], ["Si", 0.6667, 0.3333, 0.2253], ["Si", 0.8333, 0.6667, 0.2253], ["Si", 0.8333, 0.1667, 0.2253], ["C", 0.1667, 0.6667, 0.2394], ["C", 0.3333, 0.0, 0.2394], ["C", 0.1667, 0.1667, 0.2394], ["C", 0.3333, 0.5, 0.2394], ["C", 0.5, 0.8333, 0.2394], ["C", 0.5, 0.3333, 0.2394], ["C", 0.6667, 0.6667, 0.2394], ["C", 0.8333, 0.0, 0.2394], ["C", 0.6667, 0.1667, 0.2394], ["C", 0.8333, 0.5, 0.2394], ["C", 0.0, 0.8333, 0.2394], ["C", 0.0, 0.3333, 0.2394], ["H", 0.1667, 0.6667, 0.2634], ["H", 0.3333, 0.0, 0.2634], ["H", 0.1667, 0.1667, 0.2634], ["H", 0.3333, 0.5, 0.2634], ["H", 0.5, 0.8333, 0.2634], ["H", 0.5, 0.3333, 0.2634], ["H", 0.6667, 0.6667, 0.2634], ["H", 0.8333, 0.0, 0.2634], ["H", 0.6667, 0.1667, 0.2634], ["H", 0.8333, 0.5, 0.2634], ["H", 0.0, 0.8333, 0.2634], ["H", 0.0, 0.3333, 0.2634], ["O", 0.8198, 0.1662, 0.6513], ["Ti", 0.1718, 0.3239, 0.7288], ["O", 0.5668, 0.1235, 0.8089], ["Al", 0.1743, 0.0734, 0.6747], ["O", 0.0879, 0.9746, 0.9126], ["O", 0.3041, 0.5294, 0.8616], ["Al", 0.3699, 0.3951, 0.6734], ["Al", 0.6609, 0.7017, 0.9408], ["O", 0.6509, 0.1542, 0.6929], ["Al", 0.8523, 0.2297, 0.6974], ["Al", 0.4974, 0.0117, 0.7197], ["O", 0.6551, 0.8286, 0.9638], ["Al", 0.8612, 0.3473, 0.879], ["Al", 0.9746, 0.8181, 0.9385], ["O", 0.3009, 0.639, 0.9626], ["O", 0.0995, 0.1352, 0.867], ["O", 0.8212, 0.9451, 0.8626], ["Al", 0.2424, 0.1111, 0.8515], ["Al", 0.7161, 0.5955, 0.815], ["Al", 0.7055, 0.2903, 0.7547], ["O", 0.3458, 0.1713, 0.6505], ["O", 0.8181, 0.3621, 0.7882], ["O", 0.9103, 0.6565, 0.8098], ["Al", 0.1562, 0.6671, 0.9443], ["O", 0.1462, 0.4387, 0.9169], ["Al", 0.4262, 0.4781, 0.8405], ["O", 0.8141, 0.8103, 0.9165], ["O", 0.6184, 0.8683, 0.8076], ["O", 0.6367, 0.8475, 0.6495], ["Ti", 0.3256, 0.4675, 0.9363], ["O", 0.847, 0.6153, 0.7035], ["Al", 0.0082, 0.7553, 0.6804], ["O", 0.4772, 0.6289, 0.9141], ["Al", 0.1683, 0.4852, 0.6703], ["O", 0.8195, 0.6864, 0.963], ["O", 0.8354, 0.6803, 0.6524], ["O", 0.5202, 0.8739, 0.6974], ["O", 0.4151, 0.1181, 0.706], ["O", 0.613, 0.6405, 0.8428], ["O", 0.1482, 0.424, 0.7581], ["O", 0.9942, 0.1558, 0.9179], ["O", 0.8223, 0.8637, 0.7435], ["O", 0.3618, 0.3649, 0.7474], ["O", 0.874, 0.8958, 0.8024], ["O", 0.0857, 0.8849, 0.7619], ["Al", 0.1043, 0.6977, 0.888], ["Al", 0.9473, 0.5486, 0.7226], ["Al", 0.1862, 0.4036, 0.7945], ["O", 0.5769, 0.3465, 0.7524], ["Ti", 0.9697, 0.079, 0.8281], ["O", 0.8416, 0.1895, 0.9652], ["Al", 0.0065, 0.9606, 0.7361], ["O", 0.0154, 0.4901, 0.9623], ["Al", 0.4785, 0.7039, 0.677], ["O", 0.306, 0.1673, 0.9622], ["O", 0.5395, 0.0361, 0.9614], ["O", 0.654, 0.3342, 0.6491], ["O", 0.8163, 0.2802, 0.9157], ["O", 0.0321, 0.6169, 0.7588], ["O", 0.3309, 0.6641, 0.6498], ["O", 0.0159, 0.6912, 0.9203], ["Al", 0.155, 0.1296, 0.9389], ["Al", 0.6907, 0.1955, 0.947], ["O", 0.3586, 0.89, 0.7462], ["O", 0.0336, 0.0345, 0.6496], ["Al", 0.6878, 0.584, 0.6828], ["O", 0.0659, 0.9285, 0.7007], ["O", 0.6134, 0.1014, 0.7519], ["O", 0.5093, 0.5275, 0.6487], ["O", 0.2593, 0.7168, 0.9088], ["Al", 0.1209, 0.287, 0.8905], ["O", 0.1168, 0.2315, 0.8103], ["Al", 0.4373, 0.2863, 0.7228], ["O", 0.1456, 0.8432, 0.6516], ["Al", 0.7518, 0.2264, 0.8168], ["O", 0.099, 0.4987, 0.8125], ["O", 0.0128, 0.9888, 0.964], ["O", 0.5027, 0.5238, 0.9619], ["Al", 0.6487, 0.8329, 0.8449], ["O", 0.2764, 0.3023, 0.9143], ["O", 0.2576, 0.2391, 0.6968], ["Al", 0.0149, 0.8533, 0.7995], ["O", 0.3742, 0.4718, 0.8026], ["O", 0.6523, 0.6291, 0.781], ["O", 0.5095, 0.0245, 0.6487], ["O", 0.8419, 0.1337, 0.8188], ["O", 0.1528, 0.3197, 0.9644], ["Al", 0.501, 0.4427, 0.7763], ["O", 0.2066, 0.3595, 0.6483], ["Al", 0.7114, 0.8206, 0.7776], ["Al", 0.3874, 0.6882, 0.8887], ["O", 0.3935, 0.297, 0.8501], ["O", 0.0303, 0.5063, 0.6516], ["O", 0.048, 0.349, 0.6977], ["O", 0.9778, 0.5332, 0.8709], ["O", 0.3826, 0.059, 0.8533], ["O", 0.586, 0.8433, 0.754], ["O", 0.3306, 0.5245, 0.6929], ["O", 0.5327, 0.4063, 0.6927], ["Al", 0.6878, 0.8679, 0.7195], ["O", 0.2061, 0.7343, 0.8545], ["O", 0.7174, 0.2903, 0.8518], ["O", 0.0652, 0.1435, 0.7409], ["O", 0.6725, 0.333, 0.9632], ["O", 0.3541, 0.8518, 0.8044], ["O", 0.148, 0.811, 0.9645], ["Al", 0.9291, 0.979, 0.8965], ["O", 0.5907, 0.4063, 0.8125], ["O", 0.8407, 0.3595, 0.7259], ["O", 0.7965, 0.0383, 0.701], ["O", 0.013, 0.3283, 0.8656], ["O", 0.6302, 0.7054, 0.697], ["O", 0.4946, 0.8336, 0.863], ["Al", 0.1252, 0.5191, 0.8515], ["Al", 0.5241, 0.1857, 0.6703], ["Al", 0.6599, 0.0094, 0.6699], ["O", 0.1092, 0.7005, 0.7072], ["Al", 0.9729, 0.5363, 0.7935], ["O", 0.1213, 0.9788, 0.8264], ["Al", 0.99, 0.3147, 0.9409], ["Al", 0.1708, 0.7914, 0.7435], ["Ti", 0.5104, 0.937, 0.7812], ["Al", 0.5286, 0.2384, 0.8361], ["Al", 0.3701, 0.888, 0.8429]]}, "structure_after_r2scan": {"lattice_angstrom": [[9.228, 5.328, 0.0], [-9.228, 5.328, 0.0], [0.0, 0.0, 44.698]], "sites_fractional": [["Si", 0.0054, 0.5008, 0.6153], ["Si", 0.1629, 0.8355, 0.6151], ["Si", 0.0044, 0.0054, 0.614], ["Si", 0.1733, 0.3351, 0.6115], ["Si", 0.3331, 0.6684, 0.6128], ["Si", 0.3362, 0.1683, 0.6119], ["Si", 0.5023, 0.5049, 0.6117], ["Si", 0.6634, 0.8355, 0.6128], ["Si", 0.4998, 0.003, 0.6116], ["Si", 0.6678, 0.3347, 0.6132], ["Si", 0.8348, 0.6698, 0.6145], ["Si", 0.833, 0.1679, 0.6148], ["C", 0.1667, 0.6701, 0.6003], ["C", 0.3312, 0.9995, 0.5994], ["C", 0.1704, 0.1686, 0.5983], ["C", 0.336, 0.5041, 0.5978], ["C", 0.4981, 0.835, 0.5985], ["C", 0.5015, 0.3365, 0.5988], ["C", 0.6693, 0.6705, 0.5996], ["C", 0.8341, 0.0017, 0.6004], ["C", 0.6686, 0.169, 0.5986], ["C", 0.8371, 0.5024, 0.601], ["C", 0.999, 0.8352, 0.5997], ["C", 0.002, 0.3332, 0.6004], ["Si", 0.1664, 0.6675, 0.5575], ["Si", 0.3322, 0.9992, 0.5568], ["Si", 0.1673, 0.1668, 0.5565], ["Si", 0.3339, 0.5008, 0.5562], ["Si", 0.4992, 0.8334, 0.5565], ["Si", 0.4999, 0.3336, 0.5566], ["Si", 0.6676, 0.6677, 0.5569], ["Si", 0.8335, 0.0002, 0.5575], ["Si", 0.6675, 0.1672, 0.5568], ["Si", 0.8346, 0.5005, 0.5577], ["Si", 0.9995, 0.8332, 0.5573], ["Si", 0.9997, 0.3329, 0.5574], ["C", 0.1667, 0.5, 0.5428], ["C", 0.3333, 0.8333, 0.5428], ["C", 0.1667, 1.0, 0.5428], ["C", 0.3333, 0.3333, 0.5428], ["C", 0.5, 0.6667, 0.5428], ["C", 0.5, 0.1667, 0.5428], ["C", 0.6667, 0.5, 0.5428], ["C", 0.8333, 0.8333, 0.5428], ["C", 0.6667, 1.0, 0.5428], ["C", 0.8333, 0.3333, 0.5428], ["C", 0.0, 0.6667, 0.5428], ["C", 0.0, 0.1667, 0.5428], ["Si", 0.1667, 0.5, 0.5004], ["Si", 0.3333, 0.8333, 0.5004], ["Si", 0.1667, 1.0, 0.5004], ["Si", 0.3333, 0.3333, 0.5004], ["Si", 0.5, 0.6667, 0.5004], ["Si", 0.5, 0.1667, 0.5004], ["Si", 0.6667, 0.5, 0.5004], ["Si", 0.8333, 0.8333, 0.5004], ["Si", 0.6667, 1.0, 0.5004], ["Si", 0.8333, 0.3333, 0.5004], ["Si", 0.0, 0.6667, 0.5004], ["Si", 0.0, 0.1667, 0.5004], ["C", 0.1667, 0.6667, 0.4863], ["C", 0.3333, 0.0, 0.4863], ["C", 0.1667, 0.1667, 0.4863], ["C", 0.3333, 0.5, 0.4863], ["C", 0.5, 0.8333, 0.4863], ["C", 0.5, 0.3333, 0.4863], ["C", 0.6667, 0.6667, 0.4863], ["C", 0.8333, 0.0, 0.4863], ["C", 0.6667, 0.1667, 0.4863], ["C", 0.8333, 0.5, 0.4863], ["C", 0.0, 0.8333, 0.4863], ["C", 0.0, 0.3333, 0.4863], ["Si", 0.1667, 0.6667, 0.4441], ["Si", 0.3333, 0.0, 0.4441], ["Si", 0.1667, 0.1667, 0.4441], ["Si", 0.3333, 0.5, 0.4441], ["Si", 0.5, 0.8333, 0.4441], ["Si", 0.5, 0.3333, 0.4441], ["Si", 0.6667, 0.6667, 0.4441], ["Si", 0.8333, 0.0, 0.4441], ["Si", 0.6667, 0.1667, 0.4441], ["Si", 0.8333, 0.5, 0.4441], ["Si", 0.0, 0.8333, 0.4441], ["Si", 0.0, 0.3333, 0.4441], ["C", 1.0, 0.5, 0.4301], ["C", 0.1667, 0.8333, 0.4301], ["C", 0.0, 0.0, 0.4301], ["C", 0.1667, 0.3333, 0.4301], ["C", 0.3333, 0.6667, 0.4301], ["C", 0.3333, 0.1667, 0.4301], ["C", 0.5, 0.5, 0.4301], ["C", 0.6667, 0.8333, 0.4301], ["C", 0.5, 1.0, 0.4301], ["C", 0.6667, 0.3333, 0.4301], ["C", 0.8333, 0.6667, 0.4301], ["C", 0.8333, 0.1667, 0.4301], ["Si", 1.0, 0.5, 0.3878], ["Si", 0.1667, 0.8333, 0.3878], ["Si", 0.0, 0.0, 0.3878], ["Si", 0.1667, 0.3333, 0.3878], ["Si", 0.3333, 0.6667, 0.3878], ["Si", 0.3333, 0.1667, 0.3878], ["Si", 0.5, 0.5, 0.3878], ["Si", 0.6667, 0.8333, 0.3878], ["Si", 0.5, 1.0, 0.3878], ["Si", 0.6667, 0.3333, 0.3878], ["Si", 0.8333, 0.6667, 0.3878], ["Si", 0.8333, 0.1667, 0.3878], ["C", 0.1667, 0.6667, 0.3737], ["C", 0.3333, 0.0, 0.3737], ["C", 0.1667, 0.1667, 0.3737], ["C", 0.3333, 0.5, 0.3737], ["C", 0.5, 0.8333, 0.3737], ["C", 0.5, 0.3333, 0.3737], ["C", 0.6667, 0.6667, 0.3737], ["C", 0.8333, 0.0, 0.3737], ["C", 0.6667, 0.1667, 0.3737], ["C", 0.8333, 0.5, 0.3737], ["C", 0.0, 0.8333, 0.3737], ["C", 0.0, 0.3333, 0.3737], ["H", 0.1667, 0.6667, 0.3497], ["H", 0.3333, 0.0, 0.3497], ["H", 0.1667, 0.1667, 0.3497], ["H", 0.3333, 0.5, 0.3497], ["H", 0.5, 0.8333, 0.3497], ["H", 0.5, 0.3333, 0.3497], ["H", 0.6667, 0.6667, 0.3497], ["H", 0.8333, 0.0, 0.3497], ["H", 0.6667, 0.1667, 0.3497], ["H", 0.8333, 0.5, 0.3497], ["H", 0.0, 0.8333, 0.3497], ["H", 0.0, 0.3333, 0.3497], ["Si", 0.9992, 0.4943, 0.9996], ["Si", 0.1635, 0.8284, 0.0005], ["Si", 1.0, 0.9945, 0.0006], ["Si", 0.1625, 0.326, 0.0014], ["Si", 0.3284, 0.6604, 0.9989], ["Si", 0.328, 0.1637, 0.9978], ["Si", 0.5007, 0.5002, 0.9994], ["Si", 0.663, 0.8314, 0.9996], ["Si", 0.5044, 0.0028, 0.9973], ["Si", 0.6656, 0.332, 0.9992], ["Si", 0.831, 0.6656, 0.0008], ["Si", 0.8333, 0.1654, 0.0023], ["C", 0.1647, 0.6624, 0.014], ["C", 0.3334, 0.9984, 0.0118], ["C", 0.1642, 0.1624, 0.0147], ["C", 0.3319, 0.496, 0.0132], ["C", 0.4958, 0.8312, 0.0124], ["C", 0.4977, 0.3315, 0.0124], ["C", 0.6646, 0.6649, 0.0144], ["C", 0.8325, 0.9971, 0.0136], ["C", 0.6664, 0.1661, 0.0146], ["C", 0.8335, 0.4988, 0.013], ["C", 0.9985, 0.8294, 0.0149], ["C", 0.9998, 0.3313, 0.0151], ["Si", 0.1663, 0.6659, 0.0562], ["Si", 0.3338, 0.9999, 0.0552], ["Si", 0.1663, 0.1657, 0.0565], ["Si", 0.3334, 0.4994, 0.056], ["Si", 0.4987, 0.8331, 0.0554], ["Si", 0.4993, 0.3328, 0.0555], ["Si", 0.666, 0.666, 0.0563], ["Si", 0.8331, 0.9992, 0.0562], ["Si", 0.666, 0.1663, 0.0563], ["Si", 0.8336, 0.4998, 0.0559], ["Si", 0.9997, 0.8326, 0.0566], ["Si", 0.0, 0.3333, 0.0569], ["C", 0.1667, 0.5, 0.0703], ["C", 0.3333, 0.8333, 0.0703], ["C", 0.1667, 1.0, 0.0703], ["C", 0.3333, 0.3333, 0.0703], ["C", 0.5, 0.6667, 0.0703], ["C", 0.5, 0.1667, 0.0703], ["C", 0.6667, 0.5, 0.0703], ["C", 0.8333, 0.8333, 0.0703], ["C", 0.6667, 1.0, 0.0703], ["C", 0.8333, 0.3333, 0.0703], ["C", 0.0, 0.6667, 0.0703], ["C", 0.0, 0.1667, 0.0703], ["Si", 0.1667, 0.5, 0.1127], ["Si", 0.3333, 0.8333, 0.1127], ["Si", 0.1667, 1.0, 0.1127], ["Si", 0.3333, 0.3333, 0.1127], ["Si", 0.5, 0.6667, 0.1127], ["Si", 0.5, 0.1667, 0.1127], ["Si", 0.6667, 0.5, 0.1127], ["Si", 0.8333, 0.8333, 0.1127], ["Si", 0.6667, 1.0, 0.1127], ["Si", 0.8333, 0.3333, 0.1127], ["Si", 0.0, 0.6667, 0.1127], ["Si", 0.0, 0.1667, 0.1127], ["C", 0.1667, 0.6667, 0.1268], ["C", 0.3333, 0.0, 0.1268], ["C", 0.1667, 0.1667, 0.1268], ["C", 0.3333, 0.5, 0.1268], ["C", 0.5, 0.8333, 0.1268], ["C", 0.5, 0.3333, 0.1268], ["C", 0.6667, 0.6667, 0.1268], ["C", 0.8333, 0.0, 0.1268], ["C", 0.6667, 0.1667, 0.1268], ["C", 0.8333, 0.5, 0.1268], ["C", 0.0, 0.8333, 0.1268], ["C", 0.0, 0.3333, 0.1268], ["Si", 0.1667, 0.6667, 0.169], ["Si", 0.3333, 0.0, 0.169], ["Si", 0.1667, 0.1667, 0.169], ["Si", 0.3333, 0.5, 0.169], ["Si", 0.5, 0.8333, 0.169], ["Si", 0.5, 0.3333, 0.169], ["Si", 0.6667, 0.6667, 0.169], ["Si", 0.8333, 0.0, 0.169], ["Si", 0.6667, 0.1667, 0.169], ["Si", 0.8333, 0.5, 0.169], ["Si", 0.0, 0.8333, 0.169], ["Si", 0.0, 0.3333, 0.169], ["C", 1.0, 0.5, 0.183], ["C", 0.1667, 0.8333, 0.183], ["C", 0.0, 0.0, 0.183], ["C", 0.1667, 0.3333, 0.183], ["C", 0.3333, 0.6667, 0.183], ["C", 0.3333, 0.1667, 0.183], ["C", 0.5, 0.5, 0.183], ["C", 0.6667, 0.8333, 0.183], ["C", 0.5, 1.0, 0.183], ["C", 0.6667, 0.3333, 0.183], ["C", 0.8333, 0.6667, 0.183], ["C", 0.8333, 0.1667, 0.183], ["Si", 1.0, 0.5, 0.2253], ["Si", 0.1667, 0.8333, 0.2253], ["Si", 0.0, 0.0, 0.2253], ["Si", 0.1667, 0.3333, 0.2253], ["Si", 0.3333, 0.6667, 0.2253], ["Si", 0.3333, 0.1667, 0.2253], ["Si", 0.5, 0.5, 0.2253], ["Si", 0.6667, 0.8333, 0.2253], ["Si", 0.5, 1.0, 0.2253], ["Si", 0.6667, 0.3333, 0.2253], ["Si", 0.8333, 0.6667, 0.2253], ["Si", 0.8333, 0.1667, 0.2253], ["C", 0.1667, 0.6667, 0.2394], ["C", 0.3333, 0.0, 0.2394], ["C", 0.1667, 0.1667, 0.2394], ["C", 0.3333, 0.5, 0.2394], ["C", 0.5, 0.8333, 0.2394], ["C", 0.5, 0.3333, 0.2394], ["C", 0.6667, 0.6667, 0.2394], ["C", 0.8333, 0.0, 0.2394], ["C", 0.6667, 0.1667, 0.2394], ["C", 0.8333, 0.5, 0.2394], ["C", 0.0, 0.8333, 0.2394], ["C", 0.0, 0.3333, 0.2394], ["H", 0.1667, 0.6667, 0.2634], ["H", 0.3333, 0.0, 0.2634], ["H", 0.1667, 0.1667, 0.2634], ["H", 0.3333, 0.5, 0.2634], ["H", 0.5, 0.8333, 0.2634], ["H", 0.5, 0.3333, 0.2634], ["H", 0.6667, 0.6667, 0.2634], ["H", 0.8333, 0.0, 0.2634], ["H", 0.6667, 0.1667, 0.2634], ["H", 0.8333, 0.5, 0.2634], ["H", 0.0, 0.8333, 0.2634], ["H", 0.0, 0.3333, 0.2634], ["O", 0.8148, 0.1551, 0.6516], ["Ti", 0.1617, 0.2976, 0.728], ["O", 0.5564, 0.0929, 0.8087], ["Al", 0.1692, 0.047, 0.6737], ["O", 0.0915, 0.9654, 0.9128], ["O", 0.2923, 0.5006, 0.8602], ["Al", 0.3606, 0.3724, 0.6725], ["Al", 0.6785, 0.6966, 0.9439], ["O", 0.6439, 0.1372, 0.6929], ["Al", 0.8469, 0.2108, 0.6962], ["Al", 0.4887, 0.9902, 0.7188], ["O", 0.659, 0.8237, 0.9636], ["Al", 0.8523, 0.3252, 0.8784], ["Al", 0.984, 0.8108, 0.939], ["O", 0.2992, 0.6347, 0.9622], ["O", 0.0909, 0.1134, 0.8667], ["O", 0.8154, 0.9163, 0.8622], ["Al", 0.2316, 0.0819, 0.8521], ["Al", 0.7062, 0.5645, 0.8143], ["Al", 0.6971, 0.2636, 0.754], ["O", 0.3447, 0.1672, 0.65], ["O", 0.8083, 0.332, 0.7876], ["O", 0.9008, 0.6266, 0.8088], ["Al", 0.1533, 0.657, 0.9438], ["O", 0.1394, 0.4242, 0.9158], ["Al", 0.4164, 0.4492, 0.8402], ["O", 0.818, 0.7986, 0.9171], ["O", 0.6105, 0.8386, 0.8066], ["O", 0.6339, 0.8356, 0.6491], ["Ti", 0.3255, 0.4592, 0.9356], ["O", 0.8392, 0.5888, 0.7021], ["Al", 0.0017, 0.7351, 0.6799], ["O", 0.4579, 0.6058, 0.9117], ["Al", 0.1648, 0.4727, 0.6703], ["O", 0.8242, 0.6801, 0.9638], ["O", 0.8339, 0.6695, 0.6521], ["O", 0.5152, 0.8549, 0.6968], ["O", 0.4048, 0.0951, 0.7048], ["O", 0.6045, 0.6111, 0.8419], ["O", 0.1426, 0.3993, 0.7574], ["O", 0.9908, 0.1414, 0.9176], ["O", 0.8142, 0.8389, 0.7427], ["O", 0.3513, 0.3363, 0.7472], ["O", 0.8657, 0.8677, 0.8014], ["O", 0.0789, 0.8603, 0.7618], ["Al", 0.0958, 0.6743, 0.887], ["Al", 0.9405, 0.5244, 0.7215], ["Al", 0.1769, 0.3737, 0.7938], ["O", 0.5669, 0.318, 0.7516], ["Ti", 0.9593, 0.0492, 0.8276], ["O", 0.8399, 0.1837, 0.9653], ["Al", 0.9989, 0.9359, 0.736], ["O", 0.0141, 0.4834, 0.9621], ["Al", 0.4758, 0.6843, 0.6761], ["O", 0.3062, 0.1646, 0.9621], ["O", 0.537, 0.0297, 0.9613], ["O", 0.6536, 0.327, 0.6493], ["O", 0.8115, 0.2663, 0.9155], ["O", 0.0249, 0.5907, 0.7578], ["O", 0.3289, 0.6536, 0.6498], ["O", 0.0125, 0.6785, 0.9192], ["Al", 0.1541, 0.1216, 0.9388], ["Al", 0.6886, 0.1883, 0.9472], ["O", 0.3508, 0.8671, 0.7449], ["O", 0.0304, 0.0251, 0.6496], ["Al", 0.6807, 0.5618, 0.6816], ["O", 0.0576, 0.9057, 0.7007], ["O", 0.6049, 0.0744, 0.7512], ["O", 0.5055, 0.5152, 0.649], ["O", 0.2528, 0.7027, 0.9079], ["Al", 0.1161, 0.2714, 0.8902], ["O", 0.1042, 0.1992, 0.8087], ["Al", 0.4271, 0.2618, 0.7221], ["O", 0.1464, 0.8444, 0.6521], ["Al", 0.7415, 0.197, 0.8166], ["O", 0.0887, 0.4692, 0.8114], ["O", 0.0143, 0.9823, 0.9641], ["O", 0.5073, 0.5221, 0.9614], ["Al", 0.6422, 0.805, 0.8443], ["O", 0.2722, 0.2906, 0.9136], ["O", 0.2482, 0.2164, 0.6962], ["Al", 0.006, 0.8246, 0.7996], ["O", 0.3639, 0.4394, 0.8023], ["O", 0.6427, 0.5994, 0.7803], ["O", 0.5065, 0.0157, 0.6485], ["O", 0.8307, 0.1038, 0.8195], ["O", 0.1483, 0.3115, 0.964], ["Al", 0.4911, 0.4126, 0.776], ["O", 0.2018, 0.3488, 0.648], ["Al", 0.7016, 0.7908, 0.7768], ["Al", 0.3714, 0.6656, 0.8864], ["O", 0.3837, 0.2671, 0.8496], ["O", 0.0294, 0.5005, 0.6517], ["O", 0.0422, 0.3324, 0.6971], ["O", 0.9681, 0.5112, 0.8697], ["O", 0.3715, 0.0287, 0.8524], ["O", 0.5775, 0.8158, 0.753], ["O", 0.3266, 0.5068, 0.6925], ["O", 0.5243, 0.3828, 0.6921], ["Al", 0.6823, 0.8476, 0.7186], ["O", 0.203, 0.7036, 0.8539], ["O", 0.7064, 0.2622, 0.8515], ["O", 0.0549, 0.1184, 0.7407], ["O", 0.6717, 0.3273, 0.9631], ["O", 0.345, 0.8215, 0.803], ["O", 0.1404, 0.8016, 0.9639], ["Al", 0.9292, 0.9643, 0.8962], ["O", 0.5803, 0.3755, 0.8116], ["O", 0.8338, 0.3359, 0.7256], ["O", 0.7896, 0.0201, 0.7006], ["O", 0.0033, 0.3057, 0.8651], ["O", 0.627, 0.6862, 0.6961], ["O", 0.4879, 0.8093, 0.8614], ["Al", 0.1145, 0.4932, 0.8503], ["Al", 0.5227, 0.1773, 0.6703], ["Al", 0.6525, 0.9933, 0.6696], ["O", 0.1021, 0.6786, 0.7064], ["Al", 0.9634, 0.5064, 0.7923], ["O", 0.1074, 0.946, 0.8276], ["Al", 0.9882, 0.3046, 0.9408], ["Al", 0.1631, 0.7663, 0.743], ["Ti", 0.5022, 0.9081, 0.78], ["Al", 0.5176, 0.2086, 0.8357], ["Al", 0.3643, 0.8611, 0.8413]]}, "definitions": "The barrier for holes is the channel's valence edge less the insulator's, and that for electrons is the insulator's conduction edge less the channel's. By our own rule, the glass's valence edge passes over one filled level for every 20 anions, which in oxides usually puts it 0.2 to 0.7 eV under the highest, and with nitrogen can put it further. Its conduction edge passes over up to as many empty levels that are spread over fewer than ten atoms.", "run_times": ["r²SCAN and HSE06 on the channel's crystal (8 atoms): 8 s on 16 vCPUs (Intel Xeon).", "melt, quench and vibrations of the glass with PET-MAD, 6 runs (125 atoms): 1,057 to 2,979 s each on 4 vCPUs (AMD EPYC, Intel Xeon).", "r²SCAN relaxation of the glass in the DFT code, 6 runs (125 atoms): 115 to 722 s each on 16 vCPUs (AMD EPYC, Intel Xeon).", "levels of the glass in the DFT code, once with HSE06 and twice with dielectric-dependent PBE0, 6 runs (125 atoms): 191 to 329 s each on 16 vCPUs (AMD EPYC).", "melt and quench of the insulator on the channel with PET-MAD, 10 runs (292 atoms): 1,363 to 2,437 s each on 16 vCPUs (AMD EPYC).", "r²SCAN relaxation of the stack in the DFT code, 10 runs (388 atoms): 156 to 417 s each on 16 vCPUs (AMD EPYC, Intel Xeon)."]}